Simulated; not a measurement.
{"what": "Modifying a surface, as before an etch: added HCl, on bare monoclinic ZrO₂(-111)", "coverage": "9 HCl molecules in the cell, which is 6.8 per nm², or 3 for each (1×1) cell of the unreconstructed face", "series": "The coverage changes, through 1, 2, 4, 7, 9 and 14 in the cell.", "method": "Plane-wave PAW DFT in our DFT code, with a smooth cutoff centred on 570 eV, a Γ-centred 2×2 mesh, a dipole correction, and Gaussian smearing of 0.02 eV, extrapolated to zero. Slabs and gases were relaxed in r²SCAN+rVV10. RPBE, rev-vdW-DF2 and HSE06 are single points on the r²SCAN+rVV10 structures and lattice, and of those only rev-vdW-DF2 has dispersion. The cell keeps the untreated lattice, so a modified layer can be strained. Energies have no zero-point, thermal or spin–orbit terms, and none is a barrier. Each slab's energy had a search for lower electronic states, spin-polarised ones included (a lighter one in HSE06). Each gas is the lowest of a few shapes, in each functional's own lowest spin, which needn't be the measured ground state.", "starting_surface": "Zr₃₆O₇₂, over 133.1 Å². The slab was cut from the bulk crystal, with 3 trilayers, of which the lowest is held. Its back is bare and relaxed.", "search": "Basin hopping with short anneals, on the learned potentials PET-MAD-XS and PET-MAD-S (1.6), which have no spin, tried 24,598 structures, with the added atoms on the surface, in its bonds and beneath it. From the lowest, 200 more were tried on another learned potential. The lowest structures on like materials, at a neighbouring coverage (after a further search) and with other added elements were also tried here, first on a learned potential. The surface's own atoms could move, but none was added or lost. A structure didn't count if a molecule had come off (but for a hydride that hydrogen bonds hold), if two like added atoms had bonded, if one lay among the held atoms, or if it stood over 6 Å above the starting top. DFT calculated 18 of them and relaxed 12, with PET-MAD-S choosing the optimiser's steps. The lowest in this cell needn't be the real surface's form, nor one that it can reach.", "known_errors": "This surface's values haven't been checked against measurements. On elemental metals, r²SCAN+rVV10 overbound 14 measured adatoms by a mean 12% of their bonds (0.41 eV), and RPBE erred by 5%. Against nine measured enthalpies of reactions among main-group gases, the bare electronic energies were off by a mean 2% (0.16 eV) in r²SCAN+rVV10, 8% in RPBE, 5% in rev-vdW-DF2 and 2% in HSE06. Against four of tungsten's fluorides, which also lack spin–orbit coupling, r²SCAN+rVV10 overbound by a mean 7% (0.9 eV). Removal energies haven't been checked against measurements, and aren't etch rates. They can jump by several eV between coverages, with how well the hole heals. Of about 1,600 whose remaining atoms another calculation also reached, a fifth were over 10% lower with the rest in its lowest known form. RPBE's removal energies can be far below the others'. In one test each on Si, TiN and HfO₂, relaxing the slabs in RPBE at its own volume raised them by 1, 5 and 19% (up to 0.65 eV), which closed under a fifth of that difference. A second search, twice as hard and from another seed, ended over 0.05 eV a cell above or below the first in 3 of 78 plain overlayers, and in 33 of 76 rebuilt layers. Those 33 differed by a median 3% of the mean reaction energy (0.04 eV), and four by over 10%. On the same structures and one k-point, VASP differed from our DFT code by a mean 0.7% in both 173 reaction energies (0.01 eV) and 100 removal energies (0.03 eV). Lower structures can still have been missed. A rebuilt layer's shift of levels depends on the structure that its search ended in, which all the methods share. In 76 such layers a second search moved it by a mean 22% (0.24 eV) in r²SCAN+rVV10, and by up to 2 eV, with a change of sign. It moved 78 plain overlayers' shifts by a mean 4%, and seven of those by 0.05 to 0.5 eV.", "lowest_structure_in_r²SCAN+rVV10": "Back bonds broken in the cell: 6. Added atoms that lie beneath a neighbour, other than H on N, O or a halogen: 0. Still whole: 0 of the 9 HCl. New bonds among the surface's own atoms: 3 Zr–O. Formed, and still on the surface: 3 H₂O (3 bonded to an atom of the surface).", "reaction_energies_eV (negative is downhill)": [{"reaction": "HCl(g) → HCl(surface, split or whole)", "mean_from_the_starting_surface": {"r²SCAN+rVV10": -1.51, "RPBE": -0.66, "rev-vdW-DF2": -1.3, "HSE06": -1.21}, "methods_on_its_sign": "they agree", "mean_from_7_to_9_in_the_cell": {"r²SCAN+rVV10": -0.79, "RPBE": 0.13, "rev-vdW-DF2": -0.61, "HSE06": -0.51}}], "taking_off_an_atom": {"about": "The energy to take one atom of the surface into the gas, alone or with ligands from within 5 Å. PET-MAD-S ranked up to 12 unlike atoms that have enough within that reach, mostly with only their own and the nearest others, and DFT relaxed what the easiest of those left behind. That had no further search, so each value is an upper bound on its reaction's energy in this cell. A lone atom was taken from a modified site. Bonds and moves are net changes, since a like atom can drop into the hole. Only these products were tried.", "from_this_surface": [{"leaves_as": "ZrCl₄(g)", "its_unpaired_electrons_in_r²SCAN+rVV10": 0, "energy_eV": {"r²SCAN+rVV10": 5.18, "RPBE": 1.12, "rev-vdW-DF2": 4.45, "HSE06": 3.67}, "methods_on_the_sign": "they agree", "bonds_cut": {"Zr–O": 6, "Zr–Cl": 3}, "its_ligands": "It had 1 of its 4 ligands, and took 3 from other atoms.", "atoms_tried": 4, "largest_move_of_the_rest_Å": 2.04}, {"leaves_as": "H₂O(g)", "its_unpaired_electrons_in_r²SCAN+rVV10": 0, "energy_eV": {"r²SCAN+rVV10": 1.33, "RPBE": 0.7, "rev-vdW-DF2": 1.21, "HSE06": 1.09}, "methods_on_the_sign": "they agree", "bonds_cut": {"Zr–O": 1}, "its_ligands": "It had 2 of its 2 ligands already.", "atoms_tried": 6, "largest_move_of_the_rest_Å": 1.79}]}, "the_modified_layer": {"about": "All in r²SCAN+rVV10, as means over each group. For the surface's own atoms, two numbers are the values before and after the modification. Bonds are judged by distance. A back bond joins two of the starting surface's atoms, other than H and terminal groups, and counts as broken once it's 25% longer or another atom has gone into it. ICOHP (more negative for a stronger covalent bond, and not a bond energy) and the bond order ICOBI come from our DFT code's own, still provisional projection, and compare only between bonds of the same elements. Bader's charges are left out where their basins are in doubt. Löwdin's depend on the projection, and show only trends.", "added_atoms": [{"atoms": "6 Cl, bonded to 1 Zr", "height_over_those_Å": 2.49, "Bader_charge_e": -0.67, "Löwdin_charge_e": -0.4, "Cl–Zr": {"length_Å": 2.558, "ICOHP_eV": -3.52, "ICOBI": 0.59}}, {"atoms": "3 Cl, bonded to 2 Zr", "height_over_those_Å": 1.79, "Bader_charge_e": -0.66, "Löwdin_charge_e": -0.27, "Cl–Zr": {"length_Å": 2.572, "range_Å": [2.51, 2.64], "ICOHP_eV": -3.28, "ICOBI": 0.51}}, {"atoms": "9 H, bonded to 1 O", "height_over_those_Å": 0.6, "Bader_charge_e": 0.63, "Löwdin_charge_e": 0.39, "H–O": {"length_Å": 0.99, "ICOHP_eV": -8.71, "ICOBI": 0.69}}], "lowest_and_highest_added_atom_over_the_starting_top_Å": [0.44, 1.6], "mean_distance_to_the_nearest_like_added_atom_Å": {"H": 1.8, "Cl": 3.3}, "the_surface's_atoms": [{"atoms": "3 O, bonded to 1 H of the added atoms", "rise_Å": 0.01, "Bader_charge_e": [-1.36, -1.34], "change_of_Löwdin_charge_e": 0.1, "back_bonds_an_atom": {"before": 3.0, "kept": 3.0}, "kept_back_bonds": {"to": "Zr", "length_Å": [2.212, 2.251], "ICOHP_eV": [-3.96, -3.03], "ICOBI": [0.568, 0.364]}}, {"atoms": "3 O, bonded to 2 H of the added atoms", "rise_Å": 0.85, "Bader_charge_e": [-1.21, -1.27], "change_of_Löwdin_charge_e": 0.01, "back_bonds_an_atom": {"before": 2.0, "kept": 0.0, "broken": 2.0, "new": {"Zr": 1.0}}}, {"atoms": "6 Zr, bonded to 1 Cl of the added atoms", "rise_Å": -0.1, "Bader_charge_e": [2.65, 2.65], "change_of_Löwdin_charge_e": -0.09, "back_bonds_an_atom": {"before": 6.5, "kept": 6.0, "broken": 0.5}, "kept_back_bonds": {"to": "O", "length_Å": [2.183, 2.146], "ICOHP_eV": [-3.89, -4.1], "ICOBI": [0.522, 0.522]}}, {"atoms": "3 Zr, bonded to 2 Cl of the added atoms", "rise_Å": 0.08, "Bader_charge_e": [2.65, 2.63], "change_of_Löwdin_charge_e": -0.12, "back_bonds_an_atom": {"before": 6.0, "kept": 5.0, "broken": 1.0}, "kept_back_bonds": {"to": "O", "length_Å": [2.188, 2.132], "ICOHP_eV": [-3.92, -4.22], "ICOBI": [0.531, 0.543]}}], "broken_back_bonds_in_the_cell": 6}, "levels_eV": {"about": "The edges are the highest filled and lowest empty levels on the mesh, from the vacuum over the top face. The whole slab's are often states of its untreated back. They are a thin slab's, which may be surface states, and aren't the bulk's ionisation energy or electron affinity.", "edges": {"r²SCAN+rVV10": {"before": {"whole_slab": [-6.85, -2.73]}, "after": {"whole_slab": [-8.1, -4.54]}}, "HSE06": {"before": {"whole_slab": [-7.54, -2.34]}, "after": {"whole_slab": [-8.71, -4.2]}}}, "rise_of_the_vacuum_level_over_the_held_atoms'_potential": {"r²SCAN+rVV10": 1.62, "RPBE": 1.62, "rev-vdW-DF2": 1.46, "HSE06": 1.67}}, "other_structures": {"others_that_r²SCAN+rVV10_relaxed_to_within_0.01_to_0.2_eV_a_cell": 3, "some_with_other_sites_or_bonds (which needn't be the next lowest)": [{"r²SCAN+rVV10_energy_above_this_one_eV_a_cell": 1.38, "added_atoms": "7 Cl bonded to 1 Zr; 7 H bonded to 1 O; 2 Cl bonded to 1 H and 1 Zr; 2 H bonded to 1 Cl. Broken bonds of the surface's own: 0."}]}, "structure": {"about": "Relaxed in r²SCAN+rVV10, in Cartesian Å, and without its 63 deepest atoms.", "cell": [[11.97, 0.0, 0.0], [-4.981, 11.115, 0.0], [0.0, 0.0, 28.0]], "added": ["Cl 9.87 3.70 12.41", "Cl -1.43 11.11 12.41", "Cl 4.22 7.40 12.41", "Cl -0.85 7.06 12.22", "Cl 4.80 3.36 12.22", "Cl 5.47 10.77 12.22", "H 2.54 6.39 12.14", "H 8.19 2.69 12.14", "H -3.11 10.10 12.14", "H 6.60 2.49 12.01", "H 7.27 9.90 12.01", "H 0.95 6.20 12.01", "Cl 1.37 10.08 11.36", "Cl 0.70 2.67 11.36", "Cl 7.02 6.37 11.36", "H -1.48 8.92 11.25", "H 4.18 5.22 11.25", "H 9.83 1.51 11.25"], "others": ["O 1.83 5.89 11.65", "O 7.48 2.19 11.65", "O -3.82 9.60 11.65", "O -1.60 9.07 10.28", "O 4.05 5.36 10.28", "O 9.71 1.66 10.28", "O 3.95 9.15 10.09", "O -2.37 5.44 10.09", "O 3.28 1.74 10.09", "Zr -0.63 11.10 9.99", "Zr 5.02 7.40 9.99", "Zr -1.30 3.69 9.99", "O 5.71 1.48 9.70", "O 6.38 8.89 9.70", "O 0.06 5.18 9.70", "Zr 4.53 3.27 9.67", "Zr 5.20 10.68 9.67", "Zr -1.12 6.98 9.67", "Zr 1.98 5.74 9.47", "Zr 7.63 2.04 9.47", "Zr -3.67 9.45 9.47", "O 0.89 7.58 9.47", "O 0.22 0.17 9.47", "O 6.54 3.87 9.47", "Zr 1.47 1.73 9.17", "Zr 2.14 9.14 9.17", "Zr 7.79 5.44 9.17", "O 8.16 0.11 8.86", "O 2.51 3.82 8.86", "O -3.14 7.52 8.86", "O -2.37 10.95 8.68", "O 3.28 7.24 8.68", "O 8.93 3.54 8.68", "O 0.42 10.13 8.42", "O 6.07 6.43 8.42", "O -0.25 2.72 8.42", "O 4.56 2.97 7.61", "O 5.23 10.38 7.61", "O -1.09 6.68 7.61", "O 1.65 5.69 7.27", "O 7.30 1.98 7.27", "O -4.00 9.39 7.27", "O 2.48 9.28 7.08", "O 1.81 1.87 7.08", "O 8.13 5.58 7.08"]}, "run_times": ["r²SCAN+rVV10 relaxation of the starting surface in our DFT code, with other functionals' single points (108 atoms): 527 s on 16 vCPUs (AMD EPYC).", "r²SCAN+rVV10 relaxations of a gas in our DFT code, with other functionals' single points, 3 runs (2 to 5 atoms): 182 to 800 s each on 8 vCPUs (AMD EPYC).", "relaxations with the treatment undone, on the learned potential PET-MAD-S (1.6): 33 s on 16 vCPUs (AMD EPYC 9755).", "HSE06 single points in our DFT code, from r²SCAN+rVV10's states, 2 runs (108 to 126 atoms): 49 to 117 s each on one H200.", "basin hopping on the learned potentials PET-MAD-XS and PET-MAD-S (1.6), 5 runs (126 atoms): 3,362 to 5,289 s each on 16 vCPUs (AMD EPYC, Intel Xeon).", "random changes to structures, with no calculation: 7 s on 4 vCPUs (AMD EPYC).", "relaxations with a learned potential, and not DFT, 5 runs (126 atoms): 2 to 29 s each on one shared H100.", "r²SCAN+rVV10 relaxations of a coverage's candidates in our DFT code, with other functionals' single points (126 atoms): 3,674 s on 16 vCPUs (Intel Xeon).", "r²SCAN+rVV10 relaxations of the surfaces that products leave behind, in our DFT code, with other functionals' single points (121 atoms): 3,062 s on 16 vCPUs (Intel Xeon)."]}